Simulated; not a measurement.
{"formula": "BiSbTe3", "space_group": "P2/m", "property": "point defect", "of": {"defect": "N on Te's site", "site": ["Te", "2n", 0.2762, 0.5, 0.3593]}, "method": {"name": "r²SCAN+rVV10 supercell at one k-point, searched from several starting structures in PBEsol, corrected for its size, and set against HSE06's band edges, with the energies of the states that are stable or nearly so from a larger supercell of 100 atoms", "program": "VASP 6.6.1, with our DFT code for the band edges and the permittivity, and pydefect 0.10.1 for the correction", "known_error": "Twenty-four acceptors' levels were 0.26 eV from measured ones on average, and mostly too deep; formation energies were 0.5 eV off for Schottky and Frenkel pairs, nearly all in halides, and a like calculation of neutral oxygen vacancies was 0.8 eV off; those tests had no larger supercell, with which 21 acceptors' error fell from 0.22 to 0.16 eV."}, "notes": ["N₂ is taken as no richer than at 1000 K and 1 bar, and all else is at 0 K.", "Only the nearest neighbours are listed, so longer bonds may be left out. An element's sites are numbered in the order in which the structure lists them.", "The remaining notes are on the crystal's structure and ground state.", "The ground state's two gaps alone don't show whether spin–orbit coupling has inverted the bands.", "Without spin–orbit coupling, the gap in r²SCAN+rVV10 of a compound of Pb, Bi or Po can be far wider than the real one, as it is in PbTe and Bi₂Te₃.", "With spin–orbit coupling a gap in r²SCAN+rVV10 is usually too narrow, unless the bands are inverted, so it needn't be nearer the real one than the gap without."], "values": {"host_band_gap_eV": 0.63, "stable_charges": [0, -1], "transition_levels": [{"charges": "0/-1", "above_valence_band_eV": 0.0, "below_conduction_band_eV": 0.63, "kind": "shallow acceptor"}], "formation_energy_with_fermi_level_at_valence_band_top_eV": {"+1": 3.94, "0": 3.3, "-1": 3.3}, "formation_energy_with_fermi_level_in_mid_gap_eV": 2.98, "growth_for_these_energies": {"favours_the_defect": "most", "chemical_potentials_from_elements_at_0_K_eV": {"N": -1.03, "Te": -0.22}, "in_equilibrium_with": ["N₂ gas at 1000 K and 1 bar", "elemental Sb", "solid Bi₂Te₃ from the Materials Project"]}}, "structure": {"cell": {"a": 7.521, "b": 4.338, "c": 10.715, "beta": 103.49}, "sites": [["Bi", "2m", 0.3964, 0, 0.1946], ["Sb", "2n", 0.1015, 0.5, 0.8087], ["Te", "1a", 0, 0, 0], ["Te", "1e", 0.5, 0.5, 0], ["Te", "2m", 0.207, 0, 0.6467], ["Te", "2n", 0.2762, 0.5, 0.3593]], "relaxed_in": "r²SCAN+rVV10", "starting_structure": "an ordered model of a disordered alloy, made by putting other elements into a structure from the Materials Project or the Crystallography Open Database and relaxing it with the learned potential PET-OMat"}, "ground_state": {"method": "r²SCAN+rVV10", "program": "our DFT code", "energy_above_hull_meV_per_atom": 0, "magnetic_order": "none"}, "notes_on_the_results": {"notes": ["Charges from +1 to −1 were calculated, in a supercell of 50 atoms whose images lie 11.5 Å apart. There, at one mean-value k-point, away from Γ, VASP relaxed 43 defect structures with PBEsol, and then, with r²SCAN+rVV10, the best at each charge that the defect held. A relaxation stops, often at its first step in the second functional, once it is predicted to gain under 4 meV more in the first or 8 meV in the second, and that gain is counted. One that runs out of steps may have up to 50 meV left. The size correction (after Kumagai and Oba) uses a static permittivity of 23 to 154 by axis, from our DFT code's perturbation theory with r²SCAN. That functional gives this crystal a direct gap of only 0.49 eV, so the permittivity is a rough one, from a coarse k-mesh that avoids the points of high symmetry. Each of three sites of Te had its own search through the charges. The numbers here are for the site Te4, on which the defect costs least in r²SCAN+rVV10, to within 0.05 eV, at a charge of −1. Of the four sites that Te has, only three were calculated.", "Aligned by the mean electrostatic potential, HSE06's valence-band top lies 0.14 eV below r²SCAN+rVV10's, and its conduction-band bottom 0.04 eV above r²SCAN+rVV10's, whose gap is 0.46 eV with the supercell's settings. These values leave out spin–orbit coupling, which narrows the ground state's gap by 0.37 eV. Unless it is said below, a deep level stays put while those edges move, so its depth changes by that edge's shift.", "With r²SCAN+rVV10, VASP also relaxed the states that are stable or nearly so in a larger supercell, of 100 atoms whose images lie 15.1 Å apart, and corrected them likewise. That changed their energies by +0.08 eV at −1. The results include those changes, while the structures and any other state's energy are the first cell's. Counting from the valence-band top, the first cell alone gave (0/−1) shallow, under 0.01 eV from the valence-band top by a hydrogen-like model.", "The level (0/−1) is shallow: no deeper state of its hole was found by a search that began in PBEsol, and a hydrogen-like model with a calculated band mass of 0.18 free-electron masses binds it by under 0.01 eV. No positive state was found to be stable in the gap (though the crossing (+1/−1) lies only 0.32 eV inside the valence band).", "At a charge of −1, it has 1 Sb at 2.08 Å and 2 Bi at 2.27 Å, where Te had 1 Sb at 2.99 Å and 2 Bi at 3.06 Å, and lies 1.0 Å off the site.", "At a charge of +1 it or the atoms near it can rearrange, but the best such structure that was found misses being stable by 0.64 eV where it comes nearest: it has 1 Te at 2.11 Å, 1 Sb at 2.12 Å and 1 Bi at 2.35 Å, where Te had 1 Sb at 2.99 Å and 2 Bi at 3.06 Å, and lies 1.1 Å off the site, and one Sb atom has moved 1.0 Å towards the defect's site.", "The levels on the other sites are only for information, and are from r²SCAN+rVV10's energies in the first supercell, counted from HSE06's valence-band top. On Te2 it costs 0.25 eV more in mid-gap, and has (0/−1) shallow, under 0.01 eV from the valence-band top by a hydrogen-like model. On Te1 it costs 0.31 eV more in mid-gap, and has (0/−1) shallow, under 0.01 eV from the valence-band top by a hydrogen-like model."]}, "run_times": {"this_property": ["Our DFT code, r²SCAN single point, 2 runs (10 atoms): 9 s (30 k-points) and 19 s (120 k-points) on 4 vCPUs (AMD EPYC).", "Our DFT code, r²SCAN single point with band energies (10 atoms, 72 k-points, bands at 124 k-points): 15 s on 16 vCPUs (AMD EPYC).", "Our DFT code, r²SCAN single point with band energies, 3 runs (10 atoms): from 14 s (70 k-points, bands at 4 k-points) to 20 s (72 k-points, bands at 33 k-points) on 4 vCPUs (AMD EPYC), summing to 49 s.", "Our DFT code, HSE06 single point with band energies (10 atoms, 50 k-points, bands at 7 k-points): 4.8 min on 16 vCPUs (AMD EPYC).", "Our DFT code, r²SCAN DFPT permittivity and Born charges with their ground state (10 atoms, 30 k-points): 2.0 min on 16 vCPUs (AMD EPYC).", "Our DFT code, r²SCAN DFPT Γ-point phonons with their ground state (10 atoms, 30 k-points): 6.3 min on 16 vCPUs (AMD EPYC).", "pydefect, finite-size charge corrections, 38 runs: 2 to 4 s each on 4 vCPUs, summing to 1.9 min.", "Its runs, timed or not, include those on the perfect crystal, and any on an element, but not those behind its hull of competing phases."]}}